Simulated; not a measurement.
{"property": "formation energy and charge levels of a defect in a 2D semiconductor or insulator", "host": "monolayer MoSi₂N₄ (MoSi₂N₄ type (α₁))", "formula": "MoSi2N4", "defect": "Ta on a site of Mo", "symbol": "Ta_Mo", "series": ["Atoms on a site of Mo, in monolayer MoSi₂N₄, with what is put in changing", "Monolayers with Ta on the site of a cation, with the host changing"], "method": "Plane-wave PAW DFT in our DFT code, on a free-standing monolayer that repeats only in its plane, with no symmetry and no vibrations. r²SCAN+rVV10 made 56 rough relaxations in a cell of 112 sites at one k-point, from different sites, remade bonds, random moves and net spins, and from the lowest neutral shapes among 120 relaxations in a learned potential. The search had no starts from the learned potential PET-MAD. In 3,051 other cases its starts gave a neutral form over 0.1 eV (4% of a typical gap) below the other first starts' in 1.0%, and such a form of another defect in 2.4%. That test covered only neutral states. r²SCAN+rVV10 relaxed the lowest few at each charge in the main cell of 252 sites at Γ, and HSE06, which has no dispersion here, relaxed the lowest few of those, and each charge's shape at the next. r²SCAN+rVV10 also tried HSE06's lowest. rev-vdW-DF2 relaxed only r²SCAN+rVV10's lowest, or failing that HSE06's. Each of these three functionals has its own lattice, which is held. Forces were brought under 0.025 eV/Å. The charges from −2 to +2 were tried. The screened hybrid is a single point on HSE06's structure. It is r²SCAN with a share of exact exchange that follows the sheet's calculated screening, from 10% at short range to 100% at long range. Spin–orbit coupling is only in the values that name it, which are single points with any moment along the normal. Each listed charge's lowest state in the main cell was tested by our DFT code's search for lower electronic states. A charged cell is corrected to a lone defect by our own form of the dielectric-slab correction (after Komsa and others, Phys. Rev. X 4, 031044), with r²SCAN+rVV10's static polarisabilities and the far atoms' potentials.", "lab_check_and_known_error": "This kind missed its lab check for levels, sites and ionisation energies, and passed it for the type of doping. The levels were measured by tunnelling in Mo and W dichalcogenides on substrates, while these sheets are free, and are themselves uncertain by 0.1 to 0.35 eV. With spin–orbit shifts added, HSE06's one-electron levels missed 21 measured depths by 0.30 eV on average (14% of the gap, against a mark of 10%), mostly by being shallower, and ordered 87% of clearly different pairs rightly. Its charge transition levels missed 12 by 0.29 eV (15%), the screened hybrid's by 0.27 (14%), and both ordered only 55% rightly. HSE06 had the measured type of doping in 24 of 26 cases, and the site, shape or spin in 10 of 14, some of them measured on thicker crystals, and two hosts' ionisation energies missed by 3% on average. Before doubtful measurements were set aside those were 25 of 29, 10 of 15 and, for three hosts, 6%. No formation energy was checked against a measurement. In r²SCAN+rVV10, and mostly in Mo and W dichalcogenides, a cell about twice as large moved formation energies and levels by 0.02 eV on average (under 1% of the mean energy or gap), though a shallow carrier's can move by 0.2. In that functional VASP repeated 49 formation energies to 0.02 eV on average (0.7% of their mean size), and 99 levels to under 0.01 eV (0.3% of the gap). In 59 cases from across this kind, a search with three times the starts found an HSE06 state that was over 0.1 eV lower (4% of a typical gap) at 10 of 195 charges, by up to 0.85 eV, though at none in a Mo or W dichalcogenide.", "definitions": "A defect counts as named while its guests stay near their sites and no other atom leaves its own by most of a bond. Other defects of the same atoms, such as swaps, weren't searched in full. Charge transition levels are thermodynamic, between the lowest shapes and spins found at each charge, and include the weakly screened energy of charging a sheet in vacuum. Of the band gaps, only the screened hybrid's and G₀W₀'s have that energy too, so a level just beyond another method's edge (a negative depth) can be inside a free sheet's gap. The screened hybrid's depths can be a few tenths of an eV too large, as its gap is mostly wider than G₀W₀'s and lacks spin–orbit coupling. A substrate or a dielectric would narrow the gap, and make donors and acceptors shallower. A carrier spreads over the cell if its mean weight on the outer half of the atoms is over 60% of that on all. A charge that is only such a carrier isn't counted, and a method that doesn't hold a charge has no value for its levels. A defect that is positive at mid-gap acts as a donor, and one that is negative as an acceptor, while a neutral one may still be a deep trap. There two charges are given where a level lies within 0.1 eV, and a neutral defect's spread carrier counts as given up. The screening length is 2π times the in-plane polarisability. One-electron levels are Kohn–Sham eigenvalues above that method's valence band, aligned by the far atoms with no charge correction. They're among the ten bands on either side of the last filled one, less those that spread over the cell. Without spin or spin–orbit coupling each holds two electrons. HSE06's solid reservoirs have r²SCAN+rVV10's cells, which are scaled to its own minimum unless they hold layers, chains or molecules. In a limit that is rich in one of the host's elements, the monolayer sets the other's, and no further compound is considered. A method in which the monolayer is unstable against its elements has no such limits. Heights count from the bent sheet, and nearest atoms are in Å from the defect's middle, with z along the normal. Moments are Hirshfeld's. A small v is a vacancy.", "notes": ["At the charge +2, r²SCAN+rVV10 didn't hold a further hole at the defect.", "At the charge -2, r²SCAN+rVV10 didn't hold a further electron at the defect.", "In the screened hybrid the charge +1 is stable over less than 0.15 eV, which is within the method's error."], "host_values": {"lattice_constants_Å": {"HSE06": [2.883], "r²SCAN+rVV10": [2.89], "rev-vdW-DF2": [2.903]}, "bonds_in_HSE06_Å": {"Si–N": [1.73, 1.74], "Mo–N": [2.07]}, "band_gap_eV": {"HSE06": 2.28, "screened hybrid": 2.85, "r²SCAN+rVV10": 1.9, "rev-vdW-DF2": 1.77, "r²SCAN+rVV10 with spin–orbit coupling": 1.9, "G₀W₀ from r²SCAN, on HSE06's structure": 2.65}, "valence_band_from_the_vacuum_eV": {"HSE06": -5.79, "screened hybrid": -6.03, "r²SCAN+rVV10": -5.47, "rev-vdW-DF2": -5.58, "r²SCAN+rVV10 with spin–orbit coupling": -5.47}, "static_screening_length_in_r²SCAN+rVV10_Å": 49.4, "formation_energy_eV_per_formula_unit": {"HSE06": -7.01, "r²SCAN+rVV10": -7.9, "rev-vdW-DF2": -7.17}}, "formation_energy_when_neutral_eV": {"from bcc Ta and bcc Mo": {"HSE06": -0.44, "r²SCAN+rVV10": -0.55, "rev-vdW-DF2": -0.47}}, "charge_with_the_Fermi_level_at_mid_gap": {"HSE06": "-1", "screened hybrid": "-1", "r²SCAN+rVV10": "-1", "rev-vdW-DF2": "-1"}, "charges_stable_within_the_gap": {"HSE06": [0, -1], "screened hybrid": [1, 0, -1]}, "charge_transition_levels": [{"transition": "(+1/0)", "caution": "Some of these results are doubtful; see the notes after them.", "from_the_vacuum_eV": {"HSE06": -5.96, "screened hybrid": -5.89}, "above_the_valence_band_eV": {"HSE06": -0.17, "screened hybrid": 0.14}, "below_the_conduction_band_eV": {"HSE06": 2.45, "screened hybrid": 2.71}, "notes_on_the_results": {"caution": ["The defect overlaps its images, so this value depends on the cell's size."]}}, {"transition": "(0/-1)", "from_the_vacuum_eV": {"HSE06": -5.21, "screened hybrid": -5.14, "r²SCAN+rVV10": -5.0, "rev-vdW-DF2": -5.12, "r²SCAN+rVV10 with spin–orbit coupling": -5.0}, "above_the_valence_band_eV": {"HSE06": 0.58, "screened hybrid": 0.88, "r²SCAN+rVV10": 0.47, "rev-vdW-DF2": 0.46, "r²SCAN+rVV10 with spin–orbit coupling": 0.47}, "below_the_conduction_band_eV": {"HSE06": 1.7, "screened hybrid": 1.96, "r²SCAN+rVV10": 1.43, "rev-vdW-DF2": 1.31, "r²SCAN+rVV10 with spin–orbit coupling": 1.43}}], "agreement_of_the_methods": "HSE06, r²SCAN+rVV10 and rev-vdW-DF2 agree on the sign of the formation energy from the elements, and span 0.11 eV, or 20% of the largest. HSE06, screened hybrid, r²SCAN+rVV10 and rev-vdW-DF2 agree on its charge at mid-gap. From the vacuum, the 2 functionals' (+1/0) levels span 0.07 eV, or 3% of HSE06's gap. From the vacuum, the 4 functionals' (0/-1) levels span 0.21 eV, or 9% of HSE06's gap.", "states": [{"charge": 1, "method": "HSE06", "net_spin_μB": 0, "structure": "One Ta lies on a site of Mo, with 6 N at 2.09 Å and 6 Mo at 2.91 Å.", "Bader_charges_e": ["Ta +2.30"], "one_electron_levels_in_the_gap_eV": {"HSE06": ["0.25: empty, 53% on Mo, 34% on N, 7% on Si, 6% on Ta"]}, "charge_correction_eV": 1.05, "nearest_atoms": ["Ta 0.00 0.00 0.00", "N 0.00 1.69 1.23", "N -1.47 -0.85 1.23", "N -1.47 -0.85 -1.23", "N 0.00 1.69 -1.23", "N 1.47 -0.85 1.23", "N 1.47 -0.85 -1.23", "Mo -1.45 2.52 0.00", "Mo -2.91 0.00 0.00", "Mo 1.46 -2.52 0.00", "Mo 2.91 -0.01 0.00", "Mo 1.45 2.52 0.00", "Mo -1.46 -2.52 0.00"]}, {"charge": 0, "method": "HSE06", "net_spin_μB": 1, "structure": "One Ta lies on a site of Mo, with 6 N at 2.09 Å and 6 Mo at 2.91 Å.", "largest_moments_μB": ["Ta 0.12", "Mo 0.08", "Mo 0.08", "Mo 0.08", "Mo 0.08", "Mo 0.08", "Mo 0.08"], "Bader_charges_e": ["Ta +2.29"], "one_electron_levels_in_the_gap_eV": {"HSE06": ["0.39: down, empty, 50% on Mo, 34% on N, 9% on Ta, 7% on Si"], "r²SCAN+rVV10 with spin–orbit coupling": ["0.16: empty"]}, "nearest_atoms": ["Ta 0.00 0.00 0.00", "N 0.00 1.69 1.23", "N 0.00 1.69 -1.23", "N -1.47 -0.85 1.23", "N -1.47 -0.85 -1.23", "N 1.47 -0.85 1.23", "N 1.47 -0.85 -1.23", "Mo -1.45 2.52 0.00", "Mo -2.91 0.00 0.00", "Mo 1.46 -2.52 0.00", "Mo 2.91 0.00 0.00", "Mo 1.45 2.52 0.00", "Mo -1.46 -2.52 0.00"]}, {"charge": -1, "method": "HSE06", "net_spin_μB": 0, "structure": "One Ta lies on a site of Mo, with 6 N at 2.09 Å and 6 Mo at 2.90 Å.", "Bader_charges_e": ["Ta +2.27"], "one_electron_levels_in_the_gap_eV": {"HSE06": ["0.16: filled, 53% on Mo, 34% on N, 7% on Si, 6% on Ta"], "r²SCAN+rVV10 with spin–orbit coupling": ["0.16 (×2): filled"]}, "charge_correction_eV": 1.1, "nearest_atoms": ["Ta 0.00 0.00 0.00", "N 0.00 1.69 1.24", "N 1.46 -0.84 1.24", "N 1.46 -0.84 -1.24", "N -1.46 -0.84 1.24", "N -1.46 -0.84 -1.24", "N 0.00 1.69 -1.24", "Mo -1.46 2.51 0.00", "Mo 1.45 -2.52 0.00", "Mo 2.90 0.00 0.00", "Mo 1.45 2.51 0.00", "Mo -2.90 0.00 0.00", "Mo -1.45 -2.52 0.00"]}], "run_times": ["r²SCAN+rVV10 single point in our DFT code (112 atoms): 21 s on 4 vCPUs (AMD EPYC).", "r²SCAN+rVV10 rough relaxations of the search, up to eight in turn, in our DFT code, 14 runs (112 atoms): 57 to 2,191 s each on 4 vCPUs (AMD EPYC 9755).", "relaxations with a learned potential, and not DFT (112 atoms): 5 s on one shared H100.", "r²SCAN+rVV10 single point in our DFT code, 4 runs (252 atoms): 46 to 199 s each on 16 vCPUs (AMD EPYC, AMD EPYC 9755).", "r²SCAN+rVV10 relaxation in our DFT code, 5 runs (252 atoms): 143 to 442 s each on 16 vCPUs (AMD EPYC 9755).", "HSE06 single point in our DFT code (252 atoms): 15 s on one H200.", "HSE06 relaxation in our DFT code, 3 runs (252 atoms): 18 to 29 s each on one H100.", "HSE06 search for a lower electronic state in our DFT code, 3 runs (252 atoms): 68 to 85 s each on one H100.", "screened hybrid single point in our DFT code (252 atoms): 31 s on one H200.", "screened hybrid single point with a search for a lower electronic state in our DFT code, 3 runs (252 atoms): 57 to 158 s each on one H100.", "rev-vdW-DF2 single point in our DFT code (252 atoms): 52 s on 16 vCPUs (AMD EPYC).", "rev-vdW-DF2 relaxation with a search for a lower electronic state in our DFT code, 3 runs (252 atoms): 171 to 580 s each on 16 vCPUs (AMD EPYC 9755).", "r²SCAN+rVV10 search for a lower electronic state in our DFT code, 2 runs (252 atoms): 674 to 865 s each on 16 vCPUs (AMD EPYC 9755).", "r²SCAN+rVV10 spin–orbit single point in our DFT code (252 atoms): 25 s on one H200.", "r²SCAN+rVV10 spin–orbit single point with a search for a lower electronic state in our DFT code, 2 runs (252 atoms): 31 to 54 s each on one H100."]}